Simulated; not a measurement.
{"material": "amorphous SiO₂/largely crystalline HfO₂ with an oxide layer of 50% Mg and 50% Sc", "family": "dipole layers between amorphous silica and largely crystalline hafnia", "design": {"dopant": "Sc", "codopant": "Mg", "share": 50}, "added_cations_1e14_per_cm2": {"Mg": 3.63, "Sc": 3.63}, "method": "Learned potentials made this structure. NEP89 quenched the two films, and PET-MAD relaxed them, and then, with every mass set to 25 u, melted the middle of the stack at 5000 K, held it at 3200 K for 4.5 ps, cooled it to 1400 K in 9 ps and then to 100 K, and relaxed it. r²SCAN at 500 eV (PAW, Γ point, dipole correction) then relaxed it for up to 12 steps, towards 0.12 eV/Å. Atoms tagged 0 stayed where the potentials put them, and those tagged 2 moved as one body. The undoped stacks' and crystalline oxides' values were calculated beforehand in the DFT code, with the same PAW files. A threshold shift is the vacuum step of a blank, which is the same stack with a layer of HfO₂, less this stack's.", "check_against_measurements": "This method missed its check: for six elements, differences between mean shifts were 0.32 V off, where 0.25 was allowed and predicting no change gives 0.44. That supports a large change's direction, and not its size. The other quantities are unchecked. Measured with Sc alone, in other stacks: −0.05 V for a whole film of its oxide, with fixed charge taken out (Adachi et al., ECS Transactions 11(4), 157, 2007).", "limits": "There is no silicon channel, gate metal or fixed charge, and the layer was put at the interface by hand. The potentials have no explicit long-range electrostatics. PET-MAD's energies favour large dipoles more than r²SCAN's do, so it probably exaggerates differences between layers. The slab's free faces can set its gap. The melt's height is fixed by an assumed volume for each oxide, which the added thickness mostly repeats.", "note": "This is one small glass. Its step scatters from glass to glass by 0.6 to 1.2 V, depending on the layer, so only the mean of many is a prediction. A state's shares are as the DFT code divides it among the atoms, and another division would give other shares.", "zero_of_the_shifts": "The blank only adds HfO₂ to HfO₂, which should shift nothing, yet its vacuum step lies 0.26 ± 0.05 V from that of the stack with no layer, for an unknown cause. So the zero of these shifts is unsure by about that much, and those from the blank were mostly more negative than the measured ones.", "threshold_shift_of_all_cells_V": {"mean": -0.277, "standard_error": 0.072, "cells": 128, "mean_from_the_stack_with_no_layer": -0.012}, "r2SCAN": {"vacuum_step_hafnia_less_silica_eV": -2.522, "slab_gap_eV": 3.426, "highest_filled_state_shares": {"Si": 0.03, "O": 0.95, "Hf": 0.0, "Mg": 0.02, "Sc": 0.0}, "lowest_empty_state_shares": {"Si": 0.0, "O": 0.39, "Hf": 0.61, "Mg": 0.0, "Sc": 0.0}, "threshold_shift_V": 0.996, "largest_force_left_eV_per_angstrom": 0.065, "dopants": {"Mg": {"effective_coordination_number": 4.17, "oxygen_bond_angstrom": 2.021, "share_of_its_oxygens_on_Si": 0.47, "share_of_its_oxygens_on_Hf": 0.65}, "Sc": {"effective_coordination_number": 4.77, "oxygen_bond_angstrom": 2.046, "share_of_its_oxygens_on_Si": 0.31, "share_of_its_oxygens_on_Hf": 0.75}}, "Si_O_Si_bridges": 40, "oxygens_on_one_Si": 16, "O_O_bonds": 0}, "structure_from_the_learned_potentials": {"cell_angstrom": [10.5, 10.5, 29.0], "elements": "Si Si O O Si O Si O Si Si O O O O O O Si O O Si O O Si O O O O O Si O O O O Si O O Si Si O O Si O Si Si O O Si Si O O O O O O Si O O O O O O O Si O O Si O Si Si O O Si O O O Hf Hf O Hf Hf O Hf Hf O O O O O O Hf O O O O O O O O O Hf Hf O O O Hf Hf O O O Hf O O O O Hf O Hf O O Hf Hf O Hf Hf Hf Hf O O O O O Hf O Hf O O O O O Hf O O O Hf Mg Sc Sc Mg O Sc Sc O O O Mg O Mg O O O O O", "tags": "101011110001111000100001101100000001100111100011101010011100011000010001112212221112122122111221222121121112122221211122121121211122221121211122111111111111111111", "positions_angstrom": [[9.688, 4.11, 11.989], [3.743, 7.962, 6.484], [9.9, 1.484, 15.832], [6.683, 7.696, 8.378], [7.903, 6.488, 11.7], [1.131, 7.688, 9.86], [6.719, 0.911, 10.556], [2.689, 5.598, 9.502], [7.82, 4.75, 7.537], [2.595, 2.684, 7.813], [5.491, 1.182, 6.65], [3.93, 2.755, 15.937], [2.703, 7.601, 13.565], [4.004, 8.341, 10.555], [6.098, 9.927, 10.529], [7.615, 5.301, 9.055], [2.109, 6.927, 8.793], [10.08, 1.79, 8.649], [6.475, 6.647, 10.862], [6.416, 6.373, 9.263], [4.412, 10.348, 8.612], [3.906, 3.559, 8.132], [4.159, 0.345, 7.076], [4.474, 0.208, 15.627], [9.506, 0.204, 13.145], [9.396, 4.462, 7.373], [3.416, 9.627, 19.007], [3.728, 0.433, 11.047], [6.806, 7.455, 6.767], [1.114, 6.364, 7.661], [6.284, 1.548, 9.146], [2.072, 2.208, 9.249], [2.573, 7.153, 5.631], [4.028, 4.717, 9.253], [5.128, 5.672, 8.6], [10.384, 3.566, 10.59], [10.044, 8.068, 9.934], [6.64, 1.864, 7.581], [7.368, 5.939, 6.511], [0.246, 5.089, 12.692], [9.649, 0.29, 11.547], [8.195, 4.842, 11.742], [0.66, 0.623, 16.226], [9.496, 8.738, 6.839], [3.752, 9.564, 6.184], [1.523, 3.654, 7.14], [4.568, 0.816, 12.364], [0.542, 2.229, 9.89], [4.616, 4.201, 10.652], [0.493, 5.216, 5.444], [7.57, 7.086, 13.13], [6.892, 3.44, 7.304], [7.406, 2.562, 16.066], [9.544, 8.254, 8.4], [1.056, 6.641, 6.069], [9.144, 7.015, 10.778], [8.275, 0.974, 10.922], [0.444, 1.157, 11.095], [3.296, 7.754, 8.048], [2.926, 1.389, 6.922], [8.011, 1.134, 7.183], [9.209, 2.961, 13.04], [3.363, 7.484, 15.082], [10.473, 7.84, 5.886], [5.292, 7.533, 6.151], [9.605, 1.288, 7.155], [10.063, 10.273, 6.774], [4.485, 9.774, 10.108], [0.107, 3.94, 6.436], [7.954, 8.522, 6.297], [10.096, 2.412, 6.047], [3.539, 1.408, 15.109], [0.686, 5.851, 19.926], [7.578, 9.165, 15.91], [2.019, 4.084, 21.739], [8.739, 0.582, 23.121], [5.73, 3.691, 15.7], [4.737, 7.588, 21.546], [3.492, 0.585, 23.131], [6.153, 2.334, 22.021], [5.608, 5.888, 19.772], [8.633, 1.597, 14.295], [1.855, 8.897, 17.86], [9.99, 4.087, 21.535], [6.332, 3.907, 17.998], [9.989, 0.586, 21.539], [4.788, 2.338, 23.497], [8.51, 0.238, 18.355], [4.738, 0.588, 21.543], [0.906, 5.835, 22.021], [6.865, 0.78, 14.135], [8.376, 7.937, 18.216], [8.111, 6.347, 16.131], [9.987, 7.586, 21.536], [2.018, 7.587, 21.741], [1.973, 1.058, 15.387], [10.036, 2.337, 23.495], [7.596, 9.336, 23.545], [7.596, 5.83, 23.55], [4.763, 0.561, 19.44], [6.153, 9.335, 22.023], [3.312, 4.48, 18.306], [4.97, 7.693, 14.663], [2.346, 2.335, 23.556], [9.844, 7.295, 19.42], [10.089, 0.765, 19.387], [2.822, 7.231, 18.621], [2.347, 9.335, 23.556], [5.791, 7.749, 17.854], [3.491, 7.585, 23.133], [7.268, 0.584, 21.729], [4.738, 4.092, 21.546], [2.018, 0.585, 21.743], [0.405, 7.331, 17.634], [0.905, 2.334, 22.024], [6.108, 2.247, 19.902], [9.256, 8.017, 16.167], [0.732, 4.131, 17.735], [10.037, 9.331, 23.495], [8.742, 7.581, 23.122], [7.366, 2.021, 18.043], [7.595, 2.332, 23.544], [4.596, 7.758, 19.401], [7.022, 6.116, 17.786], [0.904, 9.334, 22.024], [5.95, 9.718, 14.825], [7.268, 4.085, 21.731], [3.63, 2.201, 19.36], [8.918, 2.521, 19.187], [1.112, 0.862, 17.83], [7.265, 7.583, 21.737], [3.491, 4.085, 23.132], [10.037, 5.832, 23.492], [8.741, 4.082, 23.12], [6.037, 4.346, 13.887], [0.843, 2.39, 19.907], [4.788, 5.836, 23.507], [5.913, 9.338, 19.942], [2.345, 5.835, 23.552], [4.861, 3.943, 19.405], [0.429, 9.282, 19.651], [5.952, 0.579, 17.856], [4.79, 9.337, 23.502], [6.151, 5.832, 22.028], [5.915, 3.878, 11.974], [1.101, 6.338, 13.88], [10.038, 4.168, 19.418], [6.616, 6.287, 14.608], [4.952, 9.852, 13.011], [2.062, 2.756, 18.278], [1.925, 5.733, 17.542], [9.857, 9.396, 10.801], [5.871, 1.728, 11.774], [2.57, 6.09, 15.567], [4.225, 8.088, 12.413], [3.813, 1.685, 13.51], [7.066, 9.376, 18.004], [8.633, 5.608, 19.108], [5.705, 5.549, 16.267], [2.91, 8.555, 16.215], [0.339, 9.548, 16.381], [10.266, 7.371, 14.666]]}, "structure_after_r2SCAN": {"cell_angstrom": [10.5, 10.5, 29.0], "elements": "Si Si O O Si O Si O Si Si O O O O O O Si O O Si O O Si O O O O O Si O O O O Si O O Si Si O O Si O Si Si O O Si Si O O O O O O Si O O O O O O O Si O O Si O Si Si O O Si O O O Hf Hf O Hf Hf O Hf Hf O O O O O O Hf O O O O O O O O O Hf Hf O O O Hf Hf O O O Hf O O O O Hf O Hf O O Hf Hf O Hf Hf Hf Hf O O O O O Hf O Hf O O O O O Hf O O O Hf Mg Sc Sc Mg O Sc Sc O O O Mg O Mg O O O O O", "tags": "101011110001111000100001101100000001100111100011101010011100011000010001112212221112122122111221222121121112122221211122121121211122221121211122111111111111111111", "positions_angstrom": [[9.774, 4.043, 11.956], [3.743, 7.962, 6.484], [10.232, 1.296, 15.756], [6.683, 7.696, 8.378], [8.029, 6.411, 11.641], [1.177, 7.713, 9.858], [6.864, 0.828, 10.458], [2.686, 5.592, 9.506], [7.82, 4.75, 7.537], [2.595, 2.684, 7.813], [5.491, 1.182, 6.65], [4.205, 2.425, 15.992], [3.29, 7.264, 13.268], [4.25, 8.192, 10.428], [6.266, 9.839, 10.382], [7.615, 5.301, 9.055], [2.109, 6.927, 8.793], [10.08, 1.79, 8.649], [6.53, 6.635, 10.893], [6.416, 6.373, 9.263], [4.412, 10.348, 8.612], [3.906, 3.559, 8.132], [4.159, 0.345, 7.076], [4.761, -0.107, 15.587], [9.638, 0.092, 13.09], [9.396, 4.462, 7.373], [4.024, 9.442, 18.698], [3.926, 0.234, 11.119], [6.806, 7.455, 6.767], [1.114, 6.364, 7.661], [6.284, 1.548, 9.146], [2.072, 2.208, 9.249], [2.573, 7.153, 5.631], [4.028, 4.717, 9.253], [5.128, 5.672, 8.6], [10.403, 3.515, 10.543], [10.085, 8.027, 9.899], [6.64, 1.864, 7.581], [7.368, 5.939, 6.511], [0.38, 4.982, 12.625], [9.747, 0.223, 11.498], [8.286, 4.777, 11.724], [1.021, 0.42, 16.039], [9.496, 8.738, 6.839], [3.752, 9.564, 6.184], [1.523, 3.654, 7.14], [4.885, 0.569, 12.359], [0.564, 2.189, 9.87], [4.634, 4.207, 10.658], [0.493, 5.216, 5.444], [7.764, 7.053, 13.066], [6.892, 3.44, 7.304], [7.814, 2.496, 15.9], [9.544, 8.254, 8.4], [1.056, 6.641, 6.069], [9.227, 6.903, 10.678], [8.412, 0.93, 10.825], [0.536, 1.084, 11.046], [3.296, 7.754, 8.048], [2.926, 1.389, 6.922], [8.011, 1.134, 7.183], [9.326, 2.876, 12.99], [3.824, 7.21, 14.822], [10.473, 7.84, 5.886], [5.292, 7.533, 6.151], [9.605, 1.288, 7.155], [10.063, 10.273, 6.774], [4.622, 9.667, 10.045], [0.107, 3.94, 6.436], [7.954, 8.522, 6.297], [10.096, 2.412, 6.047], [3.864, 1.111, 15.059], [1.33, 5.643, 19.66], [8.089, 8.972, 15.702], [2.672, 3.878, 21.477], [9.392, 0.377, 22.859], [6.036, 3.469, 15.611], [5.39, 7.383, 21.283], [4.145, 0.379, 22.868], [6.806, 2.129, 21.758], [6.227, 5.706, 19.534], [8.875, 1.5, 14.268], [2.397, 8.704, 17.606], [10.643, 3.881, 21.273], [6.941, 3.718, 17.863], [10.642, 0.38, 21.276], [5.441, 2.133, 23.235], [9.069, 0.023, 18.248], [5.391, 0.383, 21.281], [1.559, 5.629, 21.758], [7.084, 0.69, 14.176], [8.951, 7.707, 17.992], [8.598, 6.118, 15.899], [10.64, 7.38, 21.274], [2.671, 7.381, 21.478], [2.273, 0.802, 15.096], [10.689, 2.132, 23.233], [8.249, 9.13, 23.282], [8.248, 5.625, 23.288], [5.371, 0.344, 19.163], [6.806, 9.129, 21.76], [3.93, 4.306, 18.078], [5.438, 7.463, 14.599], [2.998, 2.13, 23.294], [10.45, 7.07, 19.157], [10.715, 0.573, 19.15], [3.406, 7.059, 18.368], [3.0, 9.13, 23.293], [6.373, 7.55, 17.607], [4.144, 7.38, 22.87], [7.921, 0.379, 21.467], [5.391, 3.887, 21.283], [2.671, 0.38, 21.48], [0.968, 7.093, 17.381], [1.558, 2.129, 21.762], [6.747, 2.008, 19.653], [9.753, 7.795, 15.905], [1.362, 3.902, 17.464], [10.69, 9.126, 23.233], [9.395, 7.376, 22.86], [7.966, 1.825, 17.85], [8.248, 2.127, 23.282], [5.184, 7.566, 19.133], [7.604, 5.89, 17.609], [1.557, 9.129, 21.762], [6.337, 9.508, 14.772], [7.921, 3.879, 21.468], [4.259, 2.002, 19.106], [9.563, 2.327, 18.916], [1.669, 0.671, 17.572], [7.918, 7.377, 21.475], [4.144, 3.879, 22.869], [10.69, 5.627, 23.23], [9.394, 3.877, 22.858], [6.222, 4.132, 13.812], [1.496, 2.188, 19.652], [5.441, 5.63, 23.245], [6.526, 9.14, 19.683], [2.998, 5.63, 23.289], [5.451, 3.744, 19.187], [1.059, 9.071, 19.411], [6.554, 0.379, 17.567], [5.443, 9.132, 23.239], [6.804, 5.627, 21.766], [5.946, 3.665, 11.909], [1.576, 6.14, 13.577], [10.704, 3.942, 19.154], [6.982, 6.07, 14.527], [5.386, 9.617, 12.94], [2.754, 2.555, 17.917], [2.494, 5.545, 17.311], [9.871, 9.308, 10.804], [6.072, 1.584, 11.734], [3.065, 5.806, 15.313], [4.912, 7.756, 12.156], [4.215, 1.483, 13.516], [7.671, 9.17, 17.797], [9.264, 5.382, 18.876], [6.16, 5.302, 16.187], [3.246, 8.28, 15.897], [0.716, 9.355, 16.258], [10.843, 7.258, 14.419]]}, "run_times": ["melt and quench of 2 cells with the learned potential PET-MAD, 64 runs (162 atoms): 2,001 to 4,975 s each on 4 vCPUs (AMD EPYC, Intel Xeon).", "r²SCAN relaxation, 128 runs (162 atoms): 108 to 693 s each on 16 vCPUs (AMD EPYC, Intel Xeon).", "HSE06 single point, 4 runs (162 atoms): 415 to 692 s each on 16 vCPUs (AMD EPYC)."]}